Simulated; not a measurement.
{"formula": "RbZnPO4", "space_group": "P2_1", "property": "elastic stiffness", "method": {"name": "r²SCAN, from the stresses under strains of about 1% with the atoms relaxed, at 0 K", "program": "dft", "known_error": "In our tests of r²SCAN on semiconductors and insulators without moments, the bulk modulus was typically 6% from the measured one (167 crystals), and the shear modulus 4%, mostly too high (57)."}, "notes": ["The constants are the independent ones, in Voigt's notation, with x along a and y in the plane of a and b.", "The first three moduli are a polycrystal's, as Hill's means of Reuss's and Voigt's bounds, and they give the sound speeds and the Debye temperature. The hydrostatic bulk modulus is a single crystal's, in the limit of zero pressure. The minimum conductivity is Cahill's estimate of what vibrations alone would carry in the same solid fully disordered, at high temperature, and isn't the crystal's.", "An elastically stable crystal can still have unstable vibrations.", "The remaining notes are on the crystal's structure and ground state.", "The gap in r²SCAN is typically 20 to 30% too narrow, by our tests."], "values": {"bulk_modulus_GPa": 41.8, "shear_modulus_GPa": 20.2, "young_modulus_GPa": 52.1, "poisson_ratio": 0.29, "elastically_stable": true, "elastic_constants_GPa": {"C11": 69.9, "C12": 30.6, "C13": 28.5, "C22": 93.3, "C23": 33.1, "C33": 46.3, "C44": 27.3, "C55": 23.1, "C66": 17.8, "C15": 2.8, "C25": -6.1, "C35": 2.3, "C46": -4.0}, "density_g_per_cm3": 3.81, "hydrostatic_bulk_modulus_GPa": 39.8, "bulk_modulus_bounds_GPa": [39.8, 43.8], "shear_modulus_bounds_GPa": [18.9, 21.5], "universal_anisotropy_index": 0.78, "bulk_over_shear_modulus": 2.07, "young_moduli_along_x_y_z_GPa": [50.6, 64.8, 28.9], "linear_compressibilities_along_x_y_z_per_TPa": [6.82, 2.92, 15.4], "longitudinal_sound_speed_km_per_s": 4.24, "transverse_sound_speed_km_per_s": 2.3, "mean_sound_speed_km_per_s": 2.57, "debye_temperature_K": 308, "minimum_lattice_thermal_conductivity_W_per_m_K": 0.8}, "structure": {"cell": {"a": 8.886, "b": 5.412, "c": 8.906, "beta": 90.34}, "sites": [["Rb", "2a", 0.0028, 0, 0.3124], ["Rb", "2a", 0.4902, 0.462, 0.801], ["Zn", "2a", 0.1706, 0.009, 0.9078], ["Zn", "2a", 0.3252, 0.465, 0.4233], ["P", "2a", 0.1906, 0.5066, 0.0985], ["P", "2a", 0.3063, 0.9729, 0.5785], ["O", "2a", 0.0333, 0.4761, 0.1682], ["O", "2a", 0.203, 0.3605, 0.9501], ["O", "2a", 0.221, 0.2157, 0.5439], ["O", "2a", 0.2239, 0.7606, 0.4961], ["O", "2a", 0.2236, 0.7831, 0.0693], ["O", "2a", 0.3095, 0.406, 0.2096], ["O", "2a", 0.3095, 0.9237, 0.7489], ["O", "2a", 0.4667, 0.998, 0.5192]], "relaxed_in": "r²SCAN", "starting_structure": "a calculated one from the Materials Project"}, "ground_state": {"method": "r²SCAN", "program": "dft", "energy_above_hull_meV_per_atom": 0, "magnetic_order": "none"}, "run_times": {"this_property": ["r²SCAN relaxation in a fixed cell for the elastic constants, 9 runs (28 atoms, 48 k-points): from 24 s (4 steps) to 56 s (6 steps) on 16 vCPUs, summing to 5.7 min."]}}